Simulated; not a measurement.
{"material": "amorphous Mo₇₈Hf₂₂", "family": "amorphous metals", "design": {"base": "Mo", "second": "Hf", "second_percent": 22, "third": null, "third_percent": 0, "fourth": null, "fourth_percent": 0}, "nominal_atomic_percent": {"Hf": 22.0, "Mo": 78.0}, "method": "One cell of this glass, which learned potentials quenched from the melt and DFT then relaxed. One cell's values scatter about the glass's. So fast a quench leaves more disorder than a real glass has, and the composition may really crystallise or unmix. VASP then calculated the cells in r²SCAN at one k-point, without spin. A cell counts as relaxed if no force is over 0.15 eV/Å. For the moduli, our DFT code relaxed the atoms of this cell further, to a tolerance of 0.01 eV/Å, in r²SCAN at one k-point, at VASP's volume and with spin treated as in VASP. No atom moved by more than 0.03 Å. Our DFT code then relaxed the atoms again under each of six strains, at ±1%. A cell gives no moduli if an atom then moves by over 0.15 Å. One k-point is coarse for a metal, so a finer mesh could move the moduli either way. The moduli are Voigt's averages, an upper bound. Neighbours are counted within the mean of their solid-angle shells, and their means are over the atoms. The mean bond length averages each kind of bond's median. The formation energy is from the elements' crystals and molecules, whose runs had their own cutoff and k-meshes, with no correction.", "check_against_measurements": {"summary": "Against measurements on amorphous metals, this method's mean error, and its root-mean-square error in a change, were: density 3% high and 9% (31 cases); Young's modulus 9% low and 17% (58 cases, and 2 with no value). Over amorphous materials of all sorts, they were 1% high and 2% for 50 bond lengths, and 1% high and 13% for 53 coordination numbers. No formation energy or thermal conductivity was compared. Magnetisations were compared almost only for alloys rich in Fe, Co and Ni. The spins start parallel, so a dilute alloy can keep a moment here and really be no ferromagnet, as Co₄₅Y₅₅ did, with 0.12 T. Moduli for which DFT relaxed the atoms under strain, as here, weren't compared with measurements. In those that were, a learned potential proposed how the atoms shift, which relaxes them less fully, and so gives stiffer values. So this record's method is probably further below measured moduli, on average, than that comparison shows.", "properties": {"density": {"bar": "missed, with an error in a change of 9%, against a bar of 5.5% and 80% for predicting no change", "least_change_taken_as_resolved": "10%"}, "Young's modulus": {"bar": "unchecked", "least_change_taken_as_resolved": "22%"}}}, "atoms_in_the_cell": {"Hf": 22, "Mo": 78}, "density_g_per_cm3": 10.952, "youngs_modulus_gpa": 96.938, "mean_coordination": 12.8, "mean_bond_length_angstrom": 2.947, "formation_energy_ev_per_atom": 0.227, "bulk_modulus_gpa": 195.107, "shear_modulus_gpa": 34.201, "failures": [], "structure_from_the_learned_potential": {"cubic_cell_side_angstrom": 12.01, "positions_angstrom": {"Hf": [[11.84, 3.958, 4.699], [3.252, 9.37, 10.479], [5.002, 10.404, 2.516], [0.282, 9.835, 11.833], [7.506, 0.503, 2.162], [4.289, 5.026, 7.344], [6.184, 9.689, 9.667], [2.814, 0.212, 6.633], [6.061, 11.899, 7.121], [6.298, 3.34, 5.388], [3.327, 6.456, 0.807], [7.654, 8.473, 4.259], [1.99, 7.226, 8.317], [9.227, 1.928, 9.85], [2.479, 2.158, 11.577], [9.317, 5.676, 8.799], [11.471, 6.452, 6.646], [1.698, 9.105, 5.84], [11.968, 2.816, 1.678], [4.357, 4.972, 3.647], [0.317, 10.113, 3.018], [5.063, 4.001, 10.232]], "Mo": [[1.026, 1.123, 4.269], [6.757, 9.092, 6.937], [1.176, 0.256, 1.353], [2.767, 11.452, 3.645], [8.333, 1.682, 7.257], [11.314, 0.937, 11.547], [10.121, 11.225, 1.148], [4.534, 1.257, 1.727], [10.405, 1.477, 5.587], [8.959, 7.696, 6.785], [7.861, 4.264, 10.637], [1.362, 4.444, 7.443], [10.912, 5.432, 1.984], [7.564, 9.791, 1.687], [9.586, 6.228, 4.14], [9.095, 9.222, 11.613], [2.795, 2.511, 8.599], [0.861, 4.908, 0.168], [4.873, 7.389, 5.009], [9.095, 3.256, 3.432], [0.353, 2.761, 9.725], [8.465, 4.803, 1.154], [9.445, 10.847, 3.768], [2.474, 4.862, 10.096], [9.077, 4.298, 5.915], [7.167, 3.843, 8.112], [0.685, 7.446, 1.484], [4.956, 2.329, 7.482], [8.13, 11.818, 11.44], [10.972, 0.408, 8.146], [8.086, 7.259, 1.57], [11.906, 11.334, 5.711], [8.705, 8.507, 9.211], [8.886, 10.815, 6.275], [1.35, 7.38, 10.997], [10.534, 10.821, 10.076], [5.693, 8.531, 0.196], [8.437, 11.223, 8.755], [0.226, 7.05, 3.972], [7.159, 5.551, 3.643], [11.187, 8.014, 9.52], [10.541, 4.026, 11.206], [10.239, 8.442, 2.242], [2.672, 9.216, 1.344], [6.97, 6.119, 6.153], [5.416, 7.599, 2.496], [2.841, 7.915, 3.467], [4.143, 0.245, 9.503], [11.994, 5.441, 9.479], [10.663, 8.815, 4.958], [10.716, 3.458, 7.78], [7.366, 6.848, 11.051], [2.267, 6.103, 5.528], [6.752, 11.029, 4.527], [4.867, 0.988, 4.362], [6.63, 2.412, 0.044], [3.255, 11.472, 0.279], [1.689, 5.106, 2.863], [5.947, 5.42, 0.851], [1.066, 10.099, 8.646], [5.665, 11.599, 11.875], [4.008, 3.783, 1.053], [0.667, 1.905, 6.948], [10.945, 9.595, 7.465], [3.83, 10.076, 7.861], [4.495, 10.002, 5.362], [9.196, 2.351, 0.795], [6.639, 6.505, 8.666], [10.377, 6.816, 11.62], [7.985, 1.257, 4.773], [6.484, 1.259, 9.662], [1.48, 0.124, 10.012], [10.629, 0.894, 3.028], [2.825, 3.128, 5.58], [2.55, 2.548, 2.924], [6.528, 3.067, 2.576], [4.546, 7.771, 7.529], [4.469, 6.843, 10.15]]}}, "structure_relaxed_by_dft": {"cubic_cell_side_angstrom": 12.005, "positions_angstrom": {"Hf": [[11.803, 3.964, 4.657], [3.299, 9.363, 10.487], [4.976, 10.501, 2.463], [0.337, 9.861, 11.811], [7.509, 0.545, 2.188], [4.259, 4.964, 7.321], [6.214, 9.713, 9.719], [2.757, 0.112, 6.606], [5.992, 11.81, 7.114], [6.288, 3.415, 5.353], [3.351, 6.522, 0.785], [7.666, 8.451, 4.278], [2.039, 7.185, 8.259], [9.161, 1.882, 9.825], [2.532, 2.17, 11.549], [9.377, 5.69, 8.868], [11.452, 6.428, 6.661], [1.632, 9.107, 5.801], [11.887, 2.839, 1.643], [4.302, 4.945, 3.592], [0.307, 10.148, 3.02], [5.092, 4.036, 10.196]], "Mo": [[0.933, 1.149, 4.211], [6.834, 9.128, 6.968], [1.047, 0.284, 1.324], [2.753, 11.554, 3.624], [8.263, 1.615, 7.241], [11.261, 0.928, 11.533], [10.131, 11.182, 1.15], [4.573, 1.341, 1.775], [10.383, 1.495, 5.649], [8.951, 7.732, 6.829], [7.843, 4.229, 10.613], [1.368, 4.404, 7.373], [10.894, 5.474, 1.977], [7.561, 9.848, 1.716], [9.563, 6.201, 4.136], [9.14, 9.12, 11.643], [2.829, 2.443, 8.555], [0.933, 4.899, 0.186], [4.92, 7.323, 5.114], [9.051, 3.302, 3.432], [0.347, 2.736, 9.725], [8.526, 4.8, 1.146], [9.435, 10.871, 3.782], [2.467, 4.821, 10.06], [9.088, 4.377, 5.972], [7.216, 3.857, 8.095], [0.697, 7.464, 1.482], [4.975, 2.3, 7.418], [8.149, 11.743, 11.508], [10.987, 0.378, 8.165], [8.058, 7.295, 1.565], [11.919, 11.355, 5.706], [8.745, 8.519, 9.238], [8.897, 10.827, 6.301], [1.357, 7.407, 10.965], [10.494, 10.796, 10.098], [5.702, 8.527, 0.236], [8.405, 11.212, 8.764], [0.187, 7.044, 3.995], [7.128, 5.619, 3.591], [11.22, 8.033, 9.53], [10.513, 3.973, 11.235], [10.213, 8.489, 2.229], [2.706, 9.245, 1.383], [7.064, 6.09, 6.124], [5.372, 7.695, 2.585], [2.813, 7.873, 3.481], [4.063, 0.124, 9.419], [0.015, 5.415, 9.522], [10.644, 8.811, 4.948], [10.701, 3.427, 7.837], [7.386, 6.827, 11.067], [2.259, 6.055, 5.498], [6.757, 10.955, 4.547], [4.832, 1.058, 4.39], [6.623, 2.396, 0.022], [3.152, 11.57, 0.346], [1.641, 5.16, 2.794], [5.951, 5.401, 0.871], [1.145, 10.082, 8.63], [5.601, 11.715, 11.816], [3.999, 3.856, 0.994], [0.679, 1.912, 6.943], [10.977, 9.595, 7.501], [3.827, 9.952, 7.769], [4.42, 9.978, 5.263], [9.155, 2.323, 0.751], [6.743, 6.472, 8.655], [10.461, 6.831, 11.679], [7.89, 1.253, 4.791], [6.394, 1.189, 9.667], [1.453, 0.104, 9.998], [10.554, 0.928, 2.991], [2.973, 2.883, 5.476], [2.502, 2.591, 2.797], [6.566, 3.082, 2.612], [4.726, 7.684, 7.659], [4.464, 6.878, 10.134]]}}, "run_times": ["tight r²SCAN relaxation in our DFT code, 6 runs (100 atoms): 32 to 46 s each on 16 vCPUs (AMD EPYC).", "r²SCAN relaxations in our DFT code at a strain of each sign, 31 runs (100 atoms): 76 to 210 s each on 16 vCPUs (AMD EPYC, Intel Xeon)."]}